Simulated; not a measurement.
{"material": "amorphous B₅₃Mg₄₇ oxide", "nominal_atomic_percent": {"B": 23.4, "Mg": 20.75, "O": 55.85}, "how_its_cells_were_made": "The learned potential PET-MAD-S 1.6 cooled 6 melts of about 102 atoms (starting temperature 2800 to 3300 K) at 76 to 92 K/ps, with its pressure corrected to DFT's, to 45% of their starting temperature, and then to 300 K in a few ps. VASP, in r²SCAN+rVV10 without spin, then relaxed each glass's atoms and volume at 0 K. Springs kept the hot anions from pairing. So fast a quench leaves more disorder than a real glass has, and the composition may really crystallise or unmix.", "caution": "Some of these results are doubtful; see the notes after them.", "cells": 6, "density": {"method": "The volume that VASP's r²SCAN+rVV10 gave after the learned potential's quench.", "known_error": "It was 4% from the measured density (root mean square) in 45 oxide glasses and dense films.", "g_per_cm3": 2.58}, "thermal_conductivity": {"method": "Calculated by the harmonic theory of Allen and Feldman, in r²SCAN+rVV10 without spin, by our plane-wave PAW DFT code. That relaxed each cell's atoms again at its volume, to 0.003 eV/Å, and found its force constants by perturbation theory, at 500 eV and Γ. They were interpolated to 4×4×4 wavevectors, with the long-ranged forces of the Born charges. A mode's diffusivity sums its couplings to the others by the heat flux, and we gave that sum's delta function a Gaussian's standard deviation of 1.4 to 1.5 meV, which is four spacings of the lower half of the modes. The modes have Bose–Einstein statistics, and the structure is frozen at every temperature. Anharmonicity, the long free paths of sound waves, any electrons' heat and a film's interfaces are left out.", "known_error": "It usually reads low, and it failed its check on films. For about 55 bulk oxide glasses at room temperature, it gave a median 0.8 of the measured value, and 0.65 to 1.1 for eight in ten. About a quarter of those were measured as diffusivities, which we multiplied by our own heat capacities. For 19 oxide and nitride films the median was 0.8 too, but that range was 0.5 to 1.6, and it predicted the changes between one laboratory's films no better than assuming none. In–Zn and In–Ga–Zn oxides read 0.45 to 0.75, and no oxide of Hf or Zr could be checked. Other temperatures are nearly unchecked, and the cold values can be much lower still, as Si₃N₄'s was at 100 K.", "numerical_tests": "In tests on three to fourteen oxide cells each, other k-points, a higher cutoff or HSE06 moved the value at 300 K by under 2%. Twice the atoms moved Al₂O₃'s by 2%, and SiO₂'s by −1 ± 8%. VASP's force constants, with our own sum, agreed within 3% in two cells.", "at_300_k_w_per_m_k": 0.949, "its_standard_error_over_the_cells": 0.008, "by_cell_at_300_k_w_per_m_k": {"1": 0.939, "2": 0.914, "3": 0.965, "4": 0.971, "5": 0.946, "6": 0.956}, "thermal_diffusivity_at_300_k_mm2_per_s": 0.406, "by_temperature_w_per_m_k": {"100 K": 0.483, "150 K": 0.681, "200 K": 0.807, "250 K": 0.89, "300 K": 0.949, "400 K": 1.02, "500 K": 1.07, "600 K": 1.1}}, "minimum_thermal_conductivity": {"method": "Cahill and Pohl's formula, for comparison, with the speeds of sound from Voigt's averages of VASP's r²SCAN+rVV10 elastic constants. For those a learned potential proposed how the ions follow a strain.", "known_error": "For about 75 oxides and nitrides, the value at 300 K was a median 1.0 times the measured one, and 0.7 to 1.6 for eight in ten. Such cells' Young's moduli average about a fifth under the measured ones, so the speeds are probably a tenth low.", "longitudinal_and_transverse_speeds_km_per_s": [6.71, 3.6], "at_300_k_w_per_m_k": 1.3, "at_high_temperature_w_per_m_k": 1.6}, "thermodynamics": {"method": "Our harmonic sums over the same r²SCAN+rVV10 modes of our DFT code, at constant volume.", "known_error": "They weren't checked against measurements. They leave out anharmonicity, expansion, the glass transition and the configurational entropy.", "heat_capacity_j_per_g_k": {"100 K": 0.317, "150 K": 0.51, "200 K": 0.669, "250 K": 0.8, "300 K": 0.906, "400 K": 1.07, "500 K": 1.18, "600 K": 1.25}, "vibrational_entropy_at_300_k_j_per_k_and_mole_of_atoms": 13.9, "zero_point_energy_mev_per_atom": 106.0}, "vibrations": {"method": "Our sums over the same harmonic r²SCAN+rVV10 modes and Allen–Feldman diffusivities of our DFT code, with the cells pooled. A participation ratio is 1 where all atoms share a mode's energy equally.", "known_error": "They weren't checked against measurements. In four cells of various glasses, VASP's wavenumbers agreed within about 5 cm⁻¹ (root mean square). So small a cell describes the lowest band poorly, and overstates a localised mode's participation ratio.", "columns": ["per cent of the modes", "their mean diffusivity in mm²/s", "per cent of the conductivity at 300 K", "their mean participation ratio at Γ", "per cent of the infrared intensity at Γ, by the Born charges of every cell"], "by_wavenumber_per_cm": {"0 to 100": [4.1, 0.884, 14.9, 0.36, 0.4], "100 to 200": [12.8, 0.608, 30.5, 0.43, 1.7], "200 to 300": [14.2, 0.483, 25.1, 0.4, 4.0], "300 to 400": [12.3, 0.388, 15.6, 0.37, 7.1], "400 to 500": [10.1, 0.28, 8.1, 0.32, 7.1], "500 to 600": [7.8, 0.14, 2.6, 0.25, 4.2], "600 to 700": [8.3, 0.079, 1.3, 0.2, 4.3], "700 to 800": [7.4, 0.084, 1.0, 0.16, 5.6], "800 to 900": [2.9, 0.037, 0.1, 0.13, 2.6], "900 to 1000": [3.2, 0.026, 0.1, 0.08, 2.7], "1000 to 1100": [2.4, 0.041, 0.1, 0.08, 4.9], "1100 to 1200": [2.6, 0.131, 0.2, 0.09, 13.3], "1200 to 1300": [3.9, 0.173, 0.2, 0.11, 13.5], "1300 to 1400": [3.1, 0.14, 0.1, 0.08, 11.0], "1400 to 1500": [3.3, 0.208, 0.1, 0.08, 12.8], "1500 to 1600": [1.6, 0.176, 0.0, 0.06, 4.4], "1600 to 1700": [0.1, 0.045, 0.0, 0.02, 0.2], "2000 to 2100": [0.1, 0.028, 0.0, 0.02, 0.2]}}, "dielectric_response": {"method": "Perturbation theory in r²SCAN+rVV10 by our DFT code, on a shifted 2×2×2 mesh, with the ions' part from the harmonic modes at Γ. One soft mode can dominate that part in a cell, so these are medians over every cell.", "known_error": "These weren't themselves checked against measurements. In 356 oxide cells both constants were a median 2% above those of a method in VASP, whose static constant erred by about 25% against measured oxides. That one was 1.6 to 1.8 times too high for five of nine films with much La or Zr, and only 0.4 to 0.6 of the four highest measured constants, those of Nb₂O₅, SrTa₂O₆, LaLuO₃ and a bismuth borate.", "electronic_dielectric_constant": 2.52, "static_dielectric_constant": 7.48, "mean_born_charges_e": {"B": 2.08, "Mg": 2.05, "O": -1.63}}, "notes_on_the_results": {"caution": ["In these cells, as last relaxed in r²SCAN+rVV10 by our DFT code, boron has only two neighbours within 2 Å at 1 of 144 sites. The learned potential's fast quench often leaves such atoms, which a real glass needn't have. In r²SCAN+rVV10, cells with them typically have a harmonic mode at 1,800 to 2,100 cm⁻¹, which cells without them lack."]}, "run_times": ["r²SCAN+rVV10 relaxation, perturbation theory with a field and Allen–Feldman sums in our DFT code, 6 runs (102 to 104 atoms): 360 to 487 s each on 16 vCPUs (AMD EPYC)."]}